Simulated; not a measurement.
{"material": "amorphous Hf₅₃La₂₄Ta₁₆Ti₇ oxide", "family": "optical oxide films and glasses", "design": {"base": "Hf", "second": "Ti", "second_percent": 7, "third": "Ta", "third_percent": 16, "fourth": "La", "fourth_percent": 24}, "nominal_atomic_percent": {"Hf": 17.91, "La": 8.11, "O": 66.22, "Ta": 5.41, "Ti": 2.36}, "method": "One cell of this glass, which learned potentials quenched from the melt and DFT then relaxed. One cell's values scatter about the glass's. Springs kept the hot anions from pairing. So fast a quench leaves more disorder than a real glass has, and the composition may really crystallise or unmix. VASP then calculated the cells in r²SCAN+rVV10 at one k-point, without spin. A cell counts as relaxed if no force is over 0.15 eV/Å. A learned potential proposes how the ions follow a strain or a field, and directions in which it slides are pinned. That can leave one cell's modulus a fifth too high. The moduli are Voigt's averages, an upper bound. Neighbours are counted within 1.32 times the cation's usual distance to its three nearest anions, and their means are over the cations. The mean bond length averages each kind of bond's median. The formation energy is from the elements' crystals and molecules, whose runs had their own cutoff and k-meshes, with no correction. The electrons' responses are plain r²SCAN's. The spectrum is of independent electrons on a finer mesh, with the empty bands raised by HSE06's shift. Tauc's line is fitted where α is 30,000 to 200,000 per cm, and no gap is given where it ends well below the cells' lowest transitions. The index is at 633 nm, from ε∞ in a finite field, with that spectrum's dispersion.", "check_against_measurements": {"summary": "Against measurements on dense films and bulk glasses of oxides and oxynitrides, this method's mean error, and its root-mean-square error in a change, were: density 1% low and 5% (45 cases); Young's modulus 18% low and 21% (29 cases); index 1% high and 3% (34 cases); dielectric constant κ 3% low and 37% (76 cases); Tauc gap 13% low and 23% (31 cases, and 1 with no value). Over amorphous materials of all sorts, they were 1% high and 2% for 50 bond lengths, and 1% high and 13% for 53 coordination numbers. No formation energy or thermal conductivity was compared.", "properties": {"density": {"bar": "met", "least_change_taken_as_resolved": "12%"}, "Young's modulus": {"bar": "missed, with an error in a change of 21% (23% among films), against a bar of 11% and 64% for predicting no change", "least_change_taken_as_resolved": "26%"}, "refractive index": {"bar": "missed, with an error in a change of 4.1% among films, against a bar of 3.5% and 19% for predicting no change", "least_change_taken_as_resolved": "7%"}, "dielectric constant κ": {"bar": "missed, with an error in a change of 37% (45% among films), against a bar of 15% and 90% for predicting no change", "least_change_taken_as_resolved": "57%"}, "Tauc gap": {"bar": "missed, with an error in a change of 23%, against a bar of 9% and 39% for predicting no change", "least_change_taken_as_resolved": "26%"}, "mean bond length": {"bar": "missed, with an error in a change of 2.7% among films, against a bar of 2% and 22% for predicting no change", "least_change_taken_as_resolved": "4%"}, "mean coordination number": {"bar": "missed, with an error in a change of 13% (15% among films), against a bar of 10% and 69% for predicting no change", "least_change_taken_as_resolved": "17%"}}}, "atoms_in_the_cell": {"Hf": 18, "La": 9, "O": 68, "Ta": 5, "Ti": 3}, "density_g_per_cm3": 7.823, "youngs_modulus_gpa": 102.399, "mean_coordination": 6.314, "mean_bond_length_angstrom": 2.195, "formation_energy_ev_per_atom": -3.603, "static_dielectric_constant": 23.023, "refractive_index": 2.077, "tauc_gap_ev": 4.735, "bulk_modulus_gpa": 94.498, "shear_modulus_gpa": 38.805, "electronic_dielectric_constant": 4.177, "hse06_gap_between_levels_at_gamma_ev": 4.704, "failures": [], "structure_from_the_learned_potential": {"cubic_cell_side_angstrom": 11.239, "positions_angstrom": {"Hf": [[9.207, 9.495, 9.189], [0.337, 6.777, 6.31], [9.866, 6.295, 3.384], [5.605, 6.918, 4.247], [5.398, 5.939, 9.92], [2.466, 5.76, 4.176], [10.54, 1.27, 3.082], [1.427, 4.097, 1.576], [3.201, 8.47, 8.128], [3.763, 9.494, 4.668], [8.099, 6.997, 6.292], [6.248, 10.359, 7.195], [5.332, 1.583, 5.142], [0.303, 10.922, 10.971], [3.467, 3.308, 10.309], [8.355, 0.08, 1.114], [3.562, 11.091, 9.906], [0.919, 4.681, 9.019]], "La": [[4.482, 4.594, 6.854], [3.455, 0.677, 2.159], [0.476, 9.315, 3.131], [7.838, 9.71, 4.165], [3.574, 7.945, 1.187], [8.631, 3.441, 6.074], [7.693, 7.256, 1.111], [4.996, 4.161, 2.2], [9.156, 3.656, 0.642]], "O": [[9.331, 10.76, 2.821], [10.619, 10.922, 4.948], [4.513, 10.226, 0.554], [5.562, 7.757, 11.048], [9.57, 6.913, 10.785], [7.884, 10.584, 8.275], [10.744, 10.595, 8.033], [6.319, 3.177, 5.892], [3.578, 7.455, 4.277], [7.949, 7.253, 4.17], [11.067, 9.016, 10.379], [11.214, 5.671, 1.446], [10.882, 5.97, 7.992], [4.414, 5.074, 4.458], [5.616, 8.931, 3.967], [7.425, 5.76, 10.184], [6.779, 0.401, 11.082], [8.781, 1.806, 2.039], [10.136, 4.473, 9.816], [3.13, 2.967, 1.254], [1.691, 3.864, 3.807], [9.473, 10.941, 10.812], [9.283, 1.782, 7.413], [2.676, 5.678, 2.158], [7.307, 8.842, 6.313], [2.849, 1.743, 8.855], [2.016, 5.665, 6.187], [0.212, 11.222, 1.666], [4.176, 5.147, 11.204], [5.413, 3.844, 9.325], [2.914, 9.663, 2.773], [7.784, 8.871, 10.447], [5.378, 10.124, 9.181], [2.859, 4.412, 8.663], [6.759, 0.186, 5.453], [3.918, 0.203, 4.607], [5.739, 6.465, 2.333], [4.492, 9.169, 6.647], [0.602, 6.786, 4.146], [3.152, 2.492, 5.911], [1.269, 8.268, 1.235], [1.756, 9.636, 5.231], [4.595, 1.592, 10.609], [6.607, 3.398, 0.686], [9.856, 7.923, 2.273], [1.45, 3.781, 10.773], [8.914, 7.666, 8.205], [7.143, 9.703, 1.569], [10.403, 8.497, 5.885], [2.741, 10.578, 8.037], [8.184, 5.222, 7.572], [3.041, 8.979, 10.009], [1.354, 8.223, 7.356], [4.88, 0.801, 7.164], [0.39, 3.243, 7.639], [8.122, 2.511, 10.031], [2.203, 0.226, 11.235], [4.423, 6.766, 8.4], [6.294, 6.214, 6.031], [1.229, 6.438, 10.203], [11.15, 2.83, 1.89], [0.018, 1.345, 9.817], [5.207, 2.032, 3.208], [1.412, 1.207, 3.703], [1.083, 0.885, 6.593], [8.609, 5.238, 2.327], [10.655, 2.515, 4.767], [9.714, 5.812, 5.446]], "Ta": [[0.258, 10.038, 6.308], [0.128, 7.226, 0.171], [10.987, 1.512, 7.991], [9.075, 5.878, 9.124], [6.155, 9.802, 10.915]], "Ti": [[1.321, 2.421, 4.957], [3.035, 1.055, 7.234], [6.449, 2.443, 10.431]]}}, "structure_relaxed_by_dft": {"cubic_cell_side_angstrom": 11.189, "positions_angstrom": {"Hf": [[9.168, 9.466, 9.176], [0.313, 6.756, 6.271], [9.846, 6.237, 3.364], [5.61, 6.897, 4.229], [5.384, 5.911, 9.897], [2.464, 5.748, 4.172], [10.504, 1.267, 3.072], [1.41, 4.095, 1.56], [3.163, 8.401, 8.092], [3.761, 9.46, 4.672], [8.071, 6.963, 6.283], [6.229, 10.299, 7.154], [5.329, 1.542, 5.096], [0.31, 10.903, 10.957], [3.444, 3.293, 10.239], [8.254, 0.117, 1.126], [3.548, 11.052, 9.783], [0.902, 4.646, 8.948]], "La": [[4.485, 4.58, 6.839], [3.319, 0.673, 2.114], [0.464, 9.269, 3.132], [7.902, 9.643, 4.151], [3.603, 7.879, 1.267], [8.592, 3.398, 6.07], [7.679, 7.235, 1.116], [4.964, 4.12, 2.2], [9.097, 3.627, 0.625]], "O": [[9.369, 10.693, 2.721], [10.57, 10.841, 4.91], [4.472, 10.205, 0.539], [5.529, 7.725, 10.993], [9.558, 6.888, 10.74], [7.849, 10.543, 8.253], [10.71, 10.548, 8.039], [6.282, 3.149, 5.841], [3.577, 7.438, 4.207], [7.896, 7.193, 4.162], [11.038, 8.989, 10.355], [11.172, 5.661, 1.428], [10.816, 5.955, 7.96], [4.408, 5.058, 4.431], [5.618, 8.916, 3.971], [7.406, 5.712, 10.193], [6.733, 0.395, 10.978], [8.71, 1.812, 2.094], [10.094, 4.428, 9.758], [3.1, 2.95, 1.24], [1.608, 3.897, 3.788], [9.44, 10.911, 10.829], [9.241, 1.733, 7.399], [2.688, 5.646, 2.152], [7.293, 8.803, 6.294], [2.821, 1.718, 8.746], [2.018, 5.678, 6.182], [0.373, 0.022, 1.712], [4.151, 5.106, 11.157], [5.4, 3.839, 9.254], [2.93, 9.643, 2.788], [7.766, 8.832, 10.435], [5.345, 10.046, 9.109], [2.839, 4.368, 8.601], [6.751, 0.16, 5.391], [3.797, 0.234, 4.782], [5.72, 6.429, 2.306], [4.487, 9.084, 6.625], [0.61, 6.778, 4.118], [3.098, 2.555, 5.907], [1.302, 8.221, 1.24], [1.744, 9.509, 5.202], [4.572, 1.584, 10.491], [6.559, 3.339, 0.658], [9.778, 7.897, 2.322], [1.441, 3.786, 10.712], [8.86, 7.646, 8.189], [7.08, 9.675, 1.578], [10.305, 8.46, 5.859], [2.727, 10.502, 7.931], [8.13, 5.2, 7.551], [3.014, 8.95, 9.948], [1.282, 8.21, 7.343], [4.9, 0.821, 7.154], [0.385, 3.226, 7.535], [8.111, 2.466, 9.973], [2.203, 0.279, 11.112], [4.399, 6.716, 8.377], [6.242, 6.218, 6.037], [1.273, 6.421, 10.1], [11.093, 2.811, 1.861], [0.006, 1.378, 9.808], [5.146, 1.945, 3.163], [1.41, 1.265, 3.749], [1.056, 0.845, 6.546], [8.571, 5.211, 2.297], [10.554, 2.523, 4.751], [9.688, 5.77, 5.423]], "Ta": [[0.282, 9.98, 6.306], [0.179, 7.208, 0.129], [10.95, 1.487, 7.973], [9.035, 5.857, 9.1], [6.099, 9.744, 10.862]], "Ti": [[1.274, 2.486, 4.983], [3.043, 1.038, 7.113], [6.421, 2.411, 10.335]]}}, "run_times": ["melt and quench on the learned potential PET-MAD-S 1.6 (with VASP's single points, to correct its pressure), 6 runs (98 to 103 atoms): 5,274 to 7,970 s each on 4 vCPUs (AMD EPYC, Intel Xeon).", "r²SCAN+rVV10 relaxation in VASP, 6 runs (98 to 103 atoms): 669 to 2,041 s each on 16 vCPUs (AMD EPYC, Intel Xeon).", "r²SCAN response to a field in VASP, 4 runs (98 to 103 atoms): 1,884 to 2,497 s each on 16 vCPUs (AMD EPYC, Intel Xeon).", "r²SCAN+rVV10 force constants in VASP, 4 runs (98 to 103 atoms): 676 to 1,105 s each on 16 vCPUs (AMD EPYC, Intel Xeon).", "r²SCAN+rVV10 elastic constants in VASP, 6 runs (98 to 103 atoms): 1,382 to 3,767 s each on 16 vCPUs (AMD EPYC, Intel Xeon).", "HSE06 levels in VASP, 4 runs (98 to 103 atoms): 198 to 457 s each on 16 vCPUs (AMD EPYC, Intel Xeon).", "r²SCAN optical spectrum in VASP, 4 runs (98 to 103 atoms): 535 to 1,473 s each on 16 vCPUs (AMD EPYC, Intel Xeon)."]}